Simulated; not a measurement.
{"material": "amorphous Ti₀.₉La₀.₁O₁.₉₅ on 4H-SiC", "family": "amorphous insulators on GaN and silicon carbide", "design": {"channel": "4H-SiC", "host": "Ti", "guest": "La", "share": 0.1, "nitrogen": 0}, "what": "one periodic stack of amorphous Ti₀.₉La₀.₁O₁.₉₅ and 4H-SiC(0001), with two interfaces", "formula": "La4Ti31C120H24O80Si120", "method": "Quenched from the melt with the learned potential PET-MAD, and partly relaxed in r²SCAN with the channel's inner planes held. The barriers use this stack's line-up, HSE06 edges for the channel, and dielectric-dependent PBE0 edges for the vibrating glass. The channel is two mirrored halves, whose backs are capped with hydrogen and face each other across a gap.", "check_against_measurements": {"summary": "Barriers for holes were compared with 18 photoemission values from three groups, mostly of simple oxides on GaN. A change of insulator within one group's values was 0.63 eV off, against 1.03 eV for predicting no change, but among the metal oxides alone it was hardly better than predicting no change. Barriers for electrons failed the same check (1.6 eV off, no better than no change), and oxynitrides, the interface's own dipole and the other properties are unchecked.", "properties": {"barrier for holes": {"bar": "missed, with an error in a change of 0.63 eV, where 0.5 was allowed and predicting no change gives 1.03", "least_change_taken_as_resolved": "0.65 eV"}}, "failed": {"barrier for electrons": "an error in a change of 1.63 eV, against a bar of 0.50 and 1.60 for predicting no change"}}, "known_limit": "Against 12 measured cases on GaN and SiC, ten of this method's conduction edges were within about 0.8 eV, as often high as low. MgO's was about 3 eV too low, and that of an oxide of Al and Ti 1.5 eV too high. So a change in the barrier for electrons between insulators was no better than predicting none.", "caveats": ["By our own rule, a cell is partly crystallised if its cations' strongest Bragg peak is over half a perfect crystal's. Glassy ones have 0.15 to 0.4 of it, and some lie between.", "The hybrid's gaps of these glasses can miss those of real films by about 2 eV either way. Silica's is 9.9 eV against a measured 8.9 (Afanas'ev and Stesmans, 2000), and MgO's barriers on GaN are 2.3 eV for holes and 0.1 for electrons, against a measured 1.2 and 2.8 (Supardan and colleagues, 2019)."], "quench_ps": 14.4, "partly_crystallised": false, "strongest_bragg_peak_of_the_cations": 0.293, "barriers_ev": {"electrons": -0.551, "holes": 2.167}, "r2scan_gap_at_one_k_point_ev": 1.591, "largest_force_left_ev_angstrom": 0.361, "structure_from_learned_potential": {"lattice_angstrom": [[9.228, 5.328, 0.0], [-9.228, 5.328, 0.0], [0.0, 0.0, 45.499]], "sites_fractional": [["Si", 0.9986, 0.5021, 0.6039], ["Si", 0.167, 0.8365, 0.6024], ["Si", 0.9987, 0.0044, 0.6027], ["Si", 0.1645, 0.3328, 0.6018], ["Si", 0.3328, 0.6701, 0.6028], ["Si", 0.3289, 0.1649, 0.6008], ["Si", 0.4971, 0.4984, 0.6022], ["Si", 0.661, 0.8303, 0.6023], ["Si", 0.4995, 0.0003, 0.6017], ["Si", 0.6594, 0.3306, 0.6019], ["Si", 0.8266, 0.6654, 0.6029], ["Si", 0.8271, 0.1689, 0.6026], ["C", 0.1648, 0.6676, 0.5893], ["C", 0.3331, 0.0006, 0.5879], ["C", 0.1645, 0.167, 0.5873], ["C", 0.3317, 0.502, 0.5892], ["C", 0.4983, 0.8341, 0.5881], ["C", 0.4954, 0.3329, 0.5878], ["C", 0.6626, 0.6658, 0.5881], ["C", 0.8288, 0.0001, 0.5896], ["C", 0.6625, 0.1669, 0.5875], ["C", 0.8303, 0.4995, 0.5896], ["C", 0.9967, 0.8335, 0.5899], ["C", 0.9974, 0.3347, 0.5893], ["Si", 0.1663, 0.6666, 0.5474], ["Si", 0.3335, 0.0001, 0.5467], ["Si", 0.1662, 0.1666, 0.5466], ["Si", 0.3333, 0.5006, 0.5473], ["Si", 0.4998, 0.8335, 0.5469], ["Si", 0.4992, 0.3333, 0.5467], ["Si", 0.6659, 0.6665, 0.5469], ["Si", 0.8324, 0.0, 0.5475], ["Si", 0.6658, 0.1666, 0.5467], ["Si", 0.833, 0.4999, 0.5476], ["Si", 0.9993, 0.8333, 0.5476], ["Si", 0.9994, 0.3337, 0.5474], ["C", 0.1667, 0.5, 0.5333], ["C", 0.3333, 0.8333, 0.5333], ["C", 0.1667, 1.0, 0.5333], ["C", 0.3333, 0.3333, 0.5333], ["C", 0.5, 0.6667, 0.5333], ["C", 0.5, 0.1667, 0.5333], ["C", 0.6667, 0.5, 0.5333], ["C", 0.8333, 0.8333, 0.5333], ["C", 0.6667, 1.0, 0.5333], ["C", 0.8333, 0.3333, 0.5333], ["C", 0.0, 0.6667, 0.5333], ["C", 0.0, 0.1667, 0.5333], ["Si", 0.1667, 0.5, 0.4916], ["Si", 0.3333, 0.8333, 0.4916], ["Si", 0.1667, 1.0, 0.4916], ["Si", 0.3333, 0.3333, 0.4916], ["Si", 0.5, 0.6667, 0.4916], ["Si", 0.5, 0.1667, 0.4916], ["Si", 0.6667, 0.5, 0.4916], ["Si", 0.8333, 0.8333, 0.4916], ["Si", 0.6667, 1.0, 0.4916], ["Si", 0.8333, 0.3333, 0.4916], ["Si", 0.0, 0.6667, 0.4916], ["Si", 0.0, 0.1667, 0.4916], ["C", 0.1667, 0.6667, 0.4778], ["C", 0.3333, 0.0, 0.4778], ["C", 0.1667, 0.1667, 0.4778], ["C", 0.3333, 0.5, 0.4778], ["C", 0.5, 0.8333, 0.4778], ["C", 0.5, 0.3333, 0.4778], ["C", 0.6667, 0.6667, 0.4778], ["C", 0.8333, 0.0, 0.4778], ["C", 0.6667, 0.1667, 0.4778], ["C", 0.8333, 0.5, 0.4778], ["C", 0.0, 0.8333, 0.4778], ["C", 0.0, 0.3333, 0.4778], ["Si", 0.1667, 0.6667, 0.4363], ["Si", 0.3333, 0.0, 0.4363], ["Si", 0.1667, 0.1667, 0.4363], ["Si", 0.3333, 0.5, 0.4363], ["Si", 0.5, 0.8333, 0.4363], ["Si", 0.5, 0.3333, 0.4363], ["Si", 0.6667, 0.6667, 0.4363], ["Si", 0.8333, 0.0, 0.4363], ["Si", 0.6667, 0.1667, 0.4363], ["Si", 0.8333, 0.5, 0.4363], ["Si", 0.0, 0.8333, 0.4363], ["Si", 0.0, 0.3333, 0.4363], ["C", 1.0, 0.5, 0.4226], ["C", 0.1667, 0.8333, 0.4226], ["C", 0.0, 0.0, 0.4226], ["C", 0.1667, 0.3333, 0.4226], ["C", 0.3333, 0.6667, 0.4226], ["C", 0.3333, 0.1667, 0.4226], ["C", 0.5, 0.5, 0.4226], ["C", 0.6667, 0.8333, 0.4226], ["C", 0.5, 1.0, 0.4226], ["C", 0.6667, 0.3333, 0.4226], ["C", 0.8333, 0.6667, 0.4226], ["C", 0.8333, 0.1667, 0.4226], ["Si", 1.0, 0.5, 0.381], ["Si", 0.1667, 0.8333, 0.381], ["Si", 0.0, 0.0, 0.381], ["Si", 0.1667, 0.3333, 0.381], ["Si", 0.3333, 0.6667, 0.381], ["Si", 0.3333, 0.1667, 0.381], ["Si", 0.5, 0.5, 0.381], ["Si", 0.6667, 0.8333, 0.381], ["Si", 0.5, 1.0, 0.381], ["Si", 0.6667, 0.3333, 0.381], ["Si", 0.8333, 0.6667, 0.381], ["Si", 0.8333, 0.1667, 0.381], ["C", 0.1667, 0.6667, 0.3671], ["C", 0.3333, 0.0, 0.3671], ["C", 0.1667, 0.1667, 0.3671], ["C", 0.3333, 0.5, 0.3671], ["C", 0.5, 0.8333, 0.3671], ["C", 0.5, 0.3333, 0.3671], ["C", 0.6667, 0.6667, 0.3671], ["C", 0.8333, 0.0, 0.3671], ["C", 0.6667, 0.1667, 0.3671], ["C", 0.8333, 0.5, 0.3671], ["C", 0.0, 0.8333, 0.3671], ["C", 0.0, 0.3333, 0.3671], ["H", 0.1667, 0.6667, 0.3436], ["H", 0.3333, 0.0, 0.3436], ["H", 0.1667, 0.1667, 0.3436], ["H", 0.3333, 0.5, 0.3436], ["H", 0.5, 0.8333, 0.3436], ["H", 0.5, 0.3333, 0.3436], ["H", 0.6667, 0.6667, 0.3436], ["H", 0.8333, 0.0, 0.3436], ["H", 0.6667, 0.1667, 0.3436], ["H", 0.8333, 0.5, 0.3436], ["H", 0.0, 0.8333, 0.3436], ["H", 0.0, 0.3333, 0.3436], ["Si", 0.0012, 0.5044, 0.9989], ["Si", 0.1657, 0.8361, 0.0006], ["Si", 0.9994, 0.0037, 0.0001], ["Si", 0.1653, 0.3361, 0.0003], ["Si", 0.3309, 0.669, 0.9993], ["Si", 0.3339, 0.1661, 0.0004], ["Si", 0.5025, 0.4998, 0.9988], ["Si", 0.6686, 0.8377, 0.9982], ["Si", 0.5004, 0.0017, 0.0003], ["Si", 0.6671, 0.3336, 0.0], ["Si", 0.8354, 0.6729, 0.9995], ["Si", 0.833, 0.1683, 1.0], ["C", 0.1661, 0.6695, 0.014], ["C", 0.3337, 0.0001, 0.0142], ["C", 0.1671, 0.1684, 0.0138], ["C", 0.3354, 0.503, 0.013], ["C", 0.5007, 0.8347, 0.013], ["C", 0.5006, 0.3335, 0.0138], ["C", 0.6669, 0.6697, 0.0128], ["C", 0.8333, 0.0022, 0.0138], ["C", 0.6668, 0.1677, 0.0141], ["C", 0.8331, 0.5031, 0.013], ["C", 0.0006, 0.8374, 0.014], ["C", 0.9982, 0.336, 0.0135], ["Si", 0.1666, 0.667, 0.0552], ["Si", 0.3335, 0.9999, 0.0555], ["Si", 0.1667, 0.1668, 0.0552], ["Si", 0.334, 0.5008, 0.0547], ["Si", 0.5002, 0.8333, 0.0548], ["Si", 0.5001, 0.3335, 0.0552], ["Si", 0.6665, 0.6673, 0.0547], ["Si", 0.8332, 0.0002, 0.0552], ["Si", 0.6667, 0.1668, 0.0554], ["Si", 0.8333, 0.5006, 0.0548], ["Si", 1.0, 0.834, 0.0554], ["Si", 0.9995, 0.3339, 0.055], ["C", 0.1667, 0.5, 0.0691], ["C", 0.3333, 0.8333, 0.0691], ["C", 0.1667, 1.0, 0.0691], ["C", 0.3333, 0.3333, 0.0691], ["C", 0.5, 0.6667, 0.0691], ["C", 0.5, 0.1667, 0.0691], ["C", 0.6667, 0.5, 0.0691], ["C", 0.8333, 0.8333, 0.0691], ["C", 0.6667, 1.0, 0.0691], ["C", 0.8333, 0.3333, 0.0691], ["C", 0.0, 0.6667, 0.0691], ["C", 0.0, 0.1667, 0.0691], ["Si", 0.1667, 0.5, 0.1107], ["Si", 0.3333, 0.8333, 0.1107], ["Si", 0.1667, 1.0, 0.1107], ["Si", 0.3333, 0.3333, 0.1107], ["Si", 0.5, 0.6667, 0.1107], ["Si", 0.5, 0.1667, 0.1107], ["Si", 0.6667, 0.5, 0.1107], ["Si", 0.8333, 0.8333, 0.1107], ["Si", 0.6667, 1.0, 0.1107], ["Si", 0.8333, 0.3333, 0.1107], ["Si", 0.0, 0.6667, 0.1107], ["Si", 0.0, 0.1667, 0.1107], ["C", 0.1667, 0.6667, 0.1245], ["C", 0.3333, 0.0, 0.1245], ["C", 0.1667, 0.1667, 0.1245], ["C", 0.3333, 0.5, 0.1245], ["C", 0.5, 0.8333, 0.1245], ["C", 0.5, 0.3333, 0.1245], ["C", 0.6667, 0.6667, 0.1245], ["C", 0.8333, 0.0, 0.1245], ["C", 0.6667, 0.1667, 0.1245], ["C", 0.8333, 0.5, 0.1245], ["C", 0.0, 0.8333, 0.1245], ["C", 0.0, 0.3333, 0.1245], ["Si", 0.1667, 0.6667, 0.166], ["Si", 0.3333, 0.0, 0.166], ["Si", 0.1667, 0.1667, 0.166], ["Si", 0.3333, 0.5, 0.166], ["Si", 0.5, 0.8333, 0.166], ["Si", 0.5, 0.3333, 0.166], ["Si", 0.6667, 0.6667, 0.166], ["Si", 0.8333, 0.0, 0.166], ["Si", 0.6667, 0.1667, 0.166], ["Si", 0.8333, 0.5, 0.166], ["Si", 0.0, 0.8333, 0.166], ["Si", 0.0, 0.3333, 0.166], ["C", 1.0, 0.5, 0.1797], ["C", 0.1667, 0.8333, 0.1797], ["C", 0.0, 0.0, 0.1797], ["C", 0.1667, 0.3333, 0.1797], ["C", 0.3333, 0.6667, 0.1797], ["C", 0.3333, 0.1667, 0.1797], ["C", 0.5, 0.5, 0.1797], ["C", 0.6667, 0.8333, 0.1797], ["C", 0.5, 1.0, 0.1797], ["C", 0.6667, 0.3333, 0.1797], ["C", 0.8333, 0.6667, 0.1797], ["C", 0.8333, 0.1667, 0.1797], ["Si", 1.0, 0.5, 0.2214], ["Si", 0.1667, 0.8333, 0.2214], ["Si", 0.0, 0.0, 0.2214], ["Si", 0.1667, 0.3333, 0.2214], ["Si", 0.3333, 0.6667, 0.2214], ["Si", 0.3333, 0.1667, 0.2214], ["Si", 0.5, 0.5, 0.2214], ["Si", 0.6667, 0.8333, 0.2214], ["Si", 0.5, 1.0, 0.2214], ["Si", 0.6667, 0.3333, 0.2214], ["Si", 0.8333, 0.6667, 0.2214], ["Si", 0.8333, 0.1667, 0.2214], ["C", 0.1667, 0.6667, 0.2352], ["C", 0.3333, 0.0, 0.2352], ["C", 0.1667, 0.1667, 0.2352], ["C", 0.3333, 0.5, 0.2352], ["C", 0.5, 0.8333, 0.2352], ["C", 0.5, 0.3333, 0.2352], ["C", 0.6667, 0.6667, 0.2352], ["C", 0.8333, 0.0, 0.2352], ["C", 0.6667, 0.1667, 0.2352], ["C", 0.8333, 0.5, 0.2352], ["C", 0.0, 0.8333, 0.2352], ["C", 0.0, 0.3333, 0.2352], ["H", 0.1667, 0.6667, 0.2587], ["H", 0.3333, 0.0, 0.2587], ["H", 0.1667, 0.1667, 0.2587], ["H", 0.3333, 0.5, 0.2587], ["H", 0.5, 0.8333, 0.2587], ["H", 0.5, 0.3333, 0.2587], ["H", 0.6667, 0.6667, 0.2587], ["H", 0.8333, 0.0, 0.2587], ["H", 0.6667, 0.1667, 0.2587], ["H", 0.8333, 0.5, 0.2587], ["H", 0.0, 0.8333, 0.2587], ["H", 0.0, 0.3333, 0.2587], ["O", 0.803, 0.179, 0.6376], ["O", 0.7313, 0.1224, 0.8524], ["O", 0.3458, 0.8634, 0.6848], ["O", 0.3481, 0.6911, 0.6387], ["O", 0.0169, 0.0808, 0.8521], ["O", 0.4985, 0.4949, 0.8254], ["Ti", 0.6665, 0.6711, 0.663], ["Ti", 0.3268, 0.002, 0.936], ["O", 0.6124, 0.8413, 0.804], ["Ti", 0.6697, 0.1786, 0.6641], ["O", 0.514, 0.7116, 0.6907], ["O", 0.8459, 0.6899, 0.9637], ["Ti", 0.087, 0.2292, 0.8747], ["O", 0.6794, 0.0378, 0.6891], ["O", 0.3214, 0.6779, 0.9636], ["O", 0.8, 0.805, 0.6856], ["O", 0.3551, 0.7723, 0.8065], ["Ti", 0.4641, 0.5169, 0.8696], ["O", 0.1296, 0.6841, 0.7618], ["Ti", 0.1056, 0.4719, 0.8263], ["O", 0.322, 0.1593, 0.6372], ["O", 0.074, 0.877, 0.797], ["O", 0.1482, 0.3862, 0.7933], ["La", 0.2992, 0.3214, 0.9328], ["O", 0.2018, 0.0317, 0.739], ["Ti", 0.2842, 0.4037, 0.7608], ["O", 0.6578, 0.3478, 0.8003], ["O", 0.899, 0.324, 0.8019], ["O", 0.6392, 0.8067, 0.6386], ["O", 0.0127, 0.3517, 0.8608], ["Ti", 0.7273, 0.2355, 0.8207], ["O", 0.4963, 0.1477, 0.9184], ["O", 0.4781, 0.1587, 0.6799], ["O", 0.9662, 0.7975, 0.7436], ["O", 0.2851, 0.3324, 0.8782], ["O", 0.771, 0.3781, 0.8516], ["O", 0.696, 0.0322, 0.9167], ["O", 0.0411, 0.522, 0.7114], ["O", 0.9487, 0.6784, 0.6956], ["O", 0.5056, 0.8474, 0.7465], ["Ti", 0.0016, 0.8475, 0.935], ["Ti", 0.4545, 0.6585, 0.8163], ["O", 0.8371, 0.2189, 0.7453], ["O", 0.0122, 0.5207, 0.9635], ["O", 0.9953, 0.1964, 0.6865], ["Ti", 0.6695, 0.493, 0.8314], ["O", 0.1713, 0.003, 0.919], ["La", 0.8009, 0.8901, 0.8366], ["O", 0.3098, 0.2893, 0.6832], ["O", 0.4242, 0.3499, 0.7491], ["O", 0.1989, 0.5543, 0.9129], ["O", 0.1667, 0.325, 0.6374], ["O", 0.7929, 0.6724, 0.8251], ["Ti", 0.5028, 0.9132, 0.7826], ["Ti", 0.1827, 0.7832, 0.7952], ["O", 0.5017, 0.0124, 0.9639], ["O", 0.7805, 0.3265, 0.9123], ["Ti", 0.3537, 0.1374, 0.7608], ["Ti", 0.7169, 0.2868, 0.7625], ["O", 0.1598, 0.3345, 0.9652], ["Ti", 0.9833, 0.6282, 0.7352], ["O", 0.5048, 0.4912, 0.6385], ["O", 0.1002, 0.248, 0.7472], ["O", 0.8006, 0.6598, 0.6386], ["O", 0.6057, 0.4803, 0.6901], ["O", 0.6263, 0.6271, 0.7386], ["O", 0.8544, 0.868, 0.9165], ["La", 0.4894, 0.7688, 0.9236], ["O", 0.5057, 0.9966, 0.6384], ["Ti", 0.9773, 0.2263, 0.7757], ["O", 0.3069, 0.5152, 0.7291], ["Ti", 0.6061, 0.4573, 0.7304], ["O", 0.3335, 0.1555, 0.9647], ["O", 0.902, 0.9866, 0.7277], ["O", 0.791, 0.4803, 0.7463], ["O", 0.234, 0.158, 0.7856], ["O", 0.491, 0.5563, 0.9093], ["O", 0.5608, 0.225, 0.7422], ["Ti", 0.8238, 0.2821, 0.8769], ["O", 0.1622, 0.8457, 0.9642], ["O", 0.0032, 0.5144, 0.6399], ["O", 0.6752, 0.8525, 0.9622], ["O", 0.6222, 0.4874, 0.8721], ["O", 0.6466, 0.1085, 0.7888], ["Ti", 0.6555, 0.1672, 0.9381], ["O", 0.2847, 0.5436, 0.8405], ["Ti", 0.8518, 0.0245, 0.9354], ["Ti", 0.9479, 0.5153, 0.6782], ["O", 0.9976, 0.1704, 0.9105], ["O", 0.9313, 0.0472, 0.7894], ["O", 0.3115, 0.8398, 0.9193], ["O", 0.0831, 0.6251, 0.8207], ["O", 0.6345, 0.3124, 0.6374], ["Ti", 0.4708, 0.8233, 0.6654], ["O", 0.79, 0.3399, 0.6854], ["O", 0.8194, 0.1565, 0.9638], ["O", 0.3612, 0.9784, 0.78], ["O", 0.4195, 0.5846, 0.778], ["O", 0.1864, 0.8571, 0.6378], ["Ti", 0.4826, 0.6765, 0.7321], ["O", 0.6721, 0.3248, 0.9638], ["O", 0.9866, 0.0003, 0.9637], ["O", 0.1343, 0.9906, 0.6838], ["O", 0.0097, 0.0306, 0.6379], ["La", 0.7139, 0.5186, 0.9265], ["Ti", 0.2929, 0.9851, 0.6671], ["Ti", 0.4675, 0.3194, 0.665], ["O", 0.9898, 0.6879, 0.9179], ["Ti", 0.1282, 0.1814, 0.6637], ["O", 0.5491, 0.7138, 0.8574], ["Ti", 0.9663, 0.8716, 0.7064], ["Ti", 0.8489, 0.109, 0.7116], ["O", 0.511, 0.4875, 0.9632], ["Ti", 0.148, 0.6473, 0.9352], ["Ti", 0.0586, 0.9916, 0.77]]}, "structure_after_r2scan": {"lattice_angstrom": [[9.228, 5.328, 0.0], [-9.228, 5.328, 0.0], [0.0, 0.0, 45.499]], "sites_fractional": [["Si", 0.9995, 0.5005, 0.6036], ["Si", 0.1684, 0.8349, 0.6028], ["Si", 0.0005, 0.0023, 0.6029], ["Si", 0.1653, 0.3311, 0.6019], ["Si", 0.3344, 0.6684, 0.603], ["Si", 0.3301, 0.1629, 0.601], ["Si", 0.4981, 0.4959, 0.6021], ["Si", 0.663, 0.8287, 0.6022], ["Si", 0.5006, 0.9982, 0.6018], ["Si", 0.6612, 0.3287, 0.6019], ["Si", 0.829, 0.6634, 0.6021], ["Si", 0.8285, 0.1673, 0.6025], ["C", 0.1662, 0.6664, 0.5896], ["C", 0.3341, 0.9989, 0.5882], ["C", 0.1657, 0.1657, 0.5876], ["C", 0.3325, 0.5002, 0.5895], ["C", 0.4996, 0.8324, 0.5882], ["C", 0.4967, 0.3307, 0.588], ["C", 0.6638, 0.664, 0.588], ["C", 0.8308, 0.9989, 0.5899], ["C", 0.6637, 0.1651, 0.5876], ["C", 0.8314, 0.4973, 0.5894], ["C", 0.9987, 0.8324, 0.5898], ["C", 0.9986, 0.3333, 0.5894], ["Si", 0.1666, 0.6665, 0.5475], ["Si", 0.3337, 0.9998, 0.5468], ["Si", 0.1664, 0.1664, 0.5467], ["Si", 0.3333, 0.5002, 0.5474], ["Si", 0.4999, 0.8332, 0.5469], ["Si", 0.4993, 0.3328, 0.5468], ["Si", 0.6659, 0.6661, 0.5468], ["Si", 0.8327, 0.9997, 0.5476], ["Si", 0.6659, 0.1662, 0.5467], ["Si", 0.833, 0.4993, 0.5474], ["Si", 0.9998, 0.8332, 0.5476], ["Si", 0.9995, 0.3334, 0.5474], ["C", 0.1667, 0.5, 0.5333], ["C", 0.3333, 0.8333, 0.5333], ["C", 0.1667, 1.0, 0.5333], ["C", 0.3333, 0.3333, 0.5333], ["C", 0.5, 0.6667, 0.5333], ["C", 0.5, 0.1667, 0.5333], ["C", 0.6667, 0.5, 0.5333], ["C", 0.8333, 0.8333, 0.5333], ["C", 0.6667, 1.0, 0.5333], ["C", 0.8333, 0.3333, 0.5333], ["C", 0.0, 0.6667, 0.5333], ["C", 0.0, 0.1667, 0.5333], ["Si", 0.1667, 0.5, 0.4916], ["Si", 0.3333, 0.8333, 0.4916], ["Si", 0.1667, 1.0, 0.4916], ["Si", 0.3333, 0.3333, 0.4916], ["Si", 0.5, 0.6667, 0.4916], ["Si", 0.5, 0.1667, 0.4916], ["Si", 0.6667, 0.5, 0.4916], ["Si", 0.8333, 0.8333, 0.4916], ["Si", 0.6667, 1.0, 0.4916], ["Si", 0.8333, 0.3333, 0.4916], ["Si", 0.0, 0.6667, 0.4916], ["Si", 0.0, 0.1667, 0.4916], ["C", 0.1667, 0.6667, 0.4778], ["C", 0.3333, 0.0, 0.4778], ["C", 0.1667, 0.1667, 0.4778], ["C", 0.3333, 0.5, 0.4778], ["C", 0.5, 0.8333, 0.4778], ["C", 0.5, 0.3333, 0.4778], ["C", 0.6667, 0.6667, 0.4778], ["C", 0.8333, 0.0, 0.4778], ["C", 0.6667, 0.1667, 0.4778], ["C", 0.8333, 0.5, 0.4778], ["C", 0.0, 0.8333, 0.4778], ["C", 0.0, 0.3333, 0.4778], ["Si", 0.1667, 0.6667, 0.4363], ["Si", 0.3333, 0.0, 0.4363], ["Si", 0.1667, 0.1667, 0.4363], ["Si", 0.3333, 0.5, 0.4363], ["Si", 0.5, 0.8333, 0.4363], ["Si", 0.5, 0.3333, 0.4363], ["Si", 0.6667, 0.6667, 0.4363], ["Si", 0.8333, 0.0, 0.4363], ["Si", 0.6667, 0.1667, 0.4363], ["Si", 0.8333, 0.5, 0.4363], ["Si", 0.0, 0.8333, 0.4363], ["Si", 0.0, 0.3333, 0.4363], ["C", 1.0, 0.5, 0.4226], ["C", 0.1667, 0.8333, 0.4226], ["C", 0.0, 0.0, 0.4226], ["C", 0.1667, 0.3333, 0.4226], ["C", 0.3333, 0.6667, 0.4226], ["C", 0.3333, 0.1667, 0.4226], ["C", 0.5, 0.5, 0.4226], ["C", 0.6667, 0.8333, 0.4226], ["C", 0.5, 1.0, 0.4226], ["C", 0.6667, 0.3333, 0.4226], ["C", 0.8333, 0.6667, 0.4226], ["C", 0.8333, 0.1667, 0.4226], ["Si", 1.0, 0.5, 0.381], ["Si", 0.1667, 0.8333, 0.381], ["Si", 0.0, 0.0, 0.381], ["Si", 0.1667, 0.3333, 0.381], ["Si", 0.3333, 0.6667, 0.381], ["Si", 0.3333, 0.1667, 0.381], ["Si", 0.5, 0.5, 0.381], ["Si", 0.6667, 0.8333, 0.381], ["Si", 0.5, 1.0, 0.381], ["Si", 0.6667, 0.3333, 0.381], ["Si", 0.8333, 0.6667, 0.381], ["Si", 0.8333, 0.1667, 0.381], ["C", 0.1667, 0.6667, 0.3671], ["C", 0.3333, 0.0, 0.3671], ["C", 0.1667, 0.1667, 0.3671], ["C", 0.3333, 0.5, 0.3671], ["C", 0.5, 0.8333, 0.3671], ["C", 0.5, 0.3333, 0.3671], ["C", 0.6667, 0.6667, 0.3671], ["C", 0.8333, 0.0, 0.3671], ["C", 0.6667, 0.1667, 0.3671], ["C", 0.8333, 0.5, 0.3671], ["C", 0.0, 0.8333, 0.3671], ["C", 0.0, 0.3333, 0.3671], ["H", 0.1667, 0.6667, 0.3436], ["H", 0.3333, 0.0, 0.3436], ["H", 0.1667, 0.1667, 0.3436], ["H", 0.3333, 0.5, 0.3436], ["H", 0.5, 0.8333, 0.3436], ["H", 0.5, 0.3333, 0.3436], ["H", 0.6667, 0.6667, 0.3436], ["H", 0.8333, 0.0, 0.3436], ["H", 0.6667, 0.1667, 0.3436], ["H", 0.8333, 0.5, 0.3436], ["H", 0.0, 0.8333, 0.3436], ["H", 0.0, 0.3333, 0.3436], ["Si", 0.003, 0.5044, 0.9991], ["Si", 0.167, 0.8361, 0.0009], ["Si", 0.0008, 0.0039, 0.0006], ["Si", 0.166, 0.3352, 0.0], ["Si", 0.3325, 0.6691, 0.9999], ["Si", 0.335, 0.1663, 0.0005], ["Si", 0.5029, 0.5011, 0.9989], ["Si", 0.6697, 0.838, 0.9986], ["Si", 0.501, 0.0019, 0.0006], ["Si", 0.6687, 0.3341, 0.0003], ["Si", 0.8367, 0.6726, 0.9995], ["Si", 0.8336, 0.1678, 0.0002], ["C", 0.1673, 0.6695, 0.0141], ["C", 0.3345, 0.0003, 0.0143], ["C", 0.1683, 0.1685, 0.0138], ["C", 0.3354, 0.5026, 0.0131], ["C", 0.5022, 0.8351, 0.013], ["C", 0.5019, 0.3344, 0.0135], ["C", 0.6682, 0.6702, 0.0126], ["C", 0.8342, 0.0021, 0.0139], ["C", 0.6677, 0.1679, 0.0141], ["C", 0.8347, 0.5033, 0.0128], ["C", 0.0015, 0.8373, 0.014], ["C", 0.9992, 0.3357, 0.0133], ["Si", 0.1666, 0.6669, 0.0553], ["Si", 0.3335, 0.9998, 0.0556], ["Si", 0.1668, 0.1668, 0.0552], ["Si", 0.3339, 0.5005, 0.0548], ["Si", 0.5005, 0.8334, 0.055], ["Si", 0.5003, 0.3336, 0.0551], ["Si", 0.6667, 0.6674, 0.0547], ["Si", 0.8332, 0.0001, 0.0553], ["Si", 0.6668, 0.1669, 0.0555], ["Si", 0.8336, 0.5006, 0.0548], ["Si", 0.0001, 0.8339, 0.0554], ["Si", 0.9996, 0.3338, 0.055], ["C", 0.1667, 0.5, 0.0691], ["C", 0.3333, 0.8333, 0.0691], ["C", 0.1667, 1.0, 0.0691], ["C", 0.3333, 0.3333, 0.0691], ["C", 0.5, 0.6667, 0.0691], ["C", 0.5, 0.1667, 0.0691], ["C", 0.6667, 0.5, 0.0691], ["C", 0.8333, 0.8333, 0.0691], ["C", 0.6667, 1.0, 0.0691], ["C", 0.8333, 0.3333, 0.0691], ["C", 0.0, 0.6667, 0.0691], ["C", 0.0, 0.1667, 0.0691], ["Si", 0.1667, 0.5, 0.1107], ["Si", 0.3333, 0.8333, 0.1107], ["Si", 0.1667, 1.0, 0.1107], ["Si", 0.3333, 0.3333, 0.1107], ["Si", 0.5, 0.6667, 0.1107], ["Si", 0.5, 0.1667, 0.1107], ["Si", 0.6667, 0.5, 0.1107], ["Si", 0.8333, 0.8333, 0.1107], ["Si", 0.6667, 1.0, 0.1107], ["Si", 0.8333, 0.3333, 0.1107], ["Si", 0.0, 0.6667, 0.1107], ["Si", 0.0, 0.1667, 0.1107], ["C", 0.1667, 0.6667, 0.1245], ["C", 0.3333, 0.0, 0.1245], ["C", 0.1667, 0.1667, 0.1245], ["C", 0.3333, 0.5, 0.1245], ["C", 0.5, 0.8333, 0.1245], ["C", 0.5, 0.3333, 0.1245], ["C", 0.6667, 0.6667, 0.1245], ["C", 0.8333, 0.0, 0.1245], ["C", 0.6667, 0.1667, 0.1245], ["C", 0.8333, 0.5, 0.1245], ["C", 0.0, 0.8333, 0.1245], ["C", 0.0, 0.3333, 0.1245], ["Si", 0.1667, 0.6667, 0.166], ["Si", 0.3333, 0.0, 0.166], ["Si", 0.1667, 0.1667, 0.166], ["Si", 0.3333, 0.5, 0.166], ["Si", 0.5, 0.8333, 0.166], ["Si", 0.5, 0.3333, 0.166], ["Si", 0.6667, 0.6667, 0.166], ["Si", 0.8333, 0.0, 0.166], ["Si", 0.6667, 0.1667, 0.166], ["Si", 0.8333, 0.5, 0.166], ["Si", 0.0, 0.8333, 0.166], ["Si", 0.0, 0.3333, 0.166], ["C", 1.0, 0.5, 0.1797], ["C", 0.1667, 0.8333, 0.1797], ["C", 0.0, 0.0, 0.1797], ["C", 0.1667, 0.3333, 0.1797], ["C", 0.3333, 0.6667, 0.1797], ["C", 0.3333, 0.1667, 0.1797], ["C", 0.5, 0.5, 0.1797], ["C", 0.6667, 0.8333, 0.1797], ["C", 0.5, 1.0, 0.1797], ["C", 0.6667, 0.3333, 0.1797], ["C", 0.8333, 0.6667, 0.1797], ["C", 0.8333, 0.1667, 0.1797], ["Si", 1.0, 0.5, 0.2214], ["Si", 0.1667, 0.8333, 0.2214], ["Si", 0.0, 0.0, 0.2214], ["Si", 0.1667, 0.3333, 0.2214], ["Si", 0.3333, 0.6667, 0.2214], ["Si", 0.3333, 0.1667, 0.2214], ["Si", 0.5, 0.5, 0.2214], ["Si", 0.6667, 0.8333, 0.2214], ["Si", 0.5, 1.0, 0.2214], ["Si", 0.6667, 0.3333, 0.2214], ["Si", 0.8333, 0.6667, 0.2214], ["Si", 0.8333, 0.1667, 0.2214], ["C", 0.1667, 0.6667, 0.2352], ["C", 0.3333, 0.0, 0.2352], ["C", 0.1667, 0.1667, 0.2352], ["C", 0.3333, 0.5, 0.2352], ["C", 0.5, 0.8333, 0.2352], ["C", 0.5, 0.3333, 0.2352], ["C", 0.6667, 0.6667, 0.2352], ["C", 0.8333, 0.0, 0.2352], ["C", 0.6667, 0.1667, 0.2352], ["C", 0.8333, 0.5, 0.2352], ["C", 0.0, 0.8333, 0.2352], ["C", 0.0, 0.3333, 0.2352], ["H", 0.1667, 0.6667, 0.2587], ["H", 0.3333, 0.0, 0.2587], ["H", 0.1667, 0.1667, 0.2587], ["H", 0.3333, 0.5, 0.2587], ["H", 0.5, 0.8333, 0.2587], ["H", 0.5, 0.3333, 0.2587], ["H", 0.6667, 0.6667, 0.2587], ["H", 0.8333, 0.0, 0.2587], ["H", 0.6667, 0.1667, 0.2587], ["H", 0.8333, 0.5, 0.2587], ["H", 0.0, 0.8333, 0.2587], ["H", 0.0, 0.3333, 0.2587], ["O", 0.8065, 0.1765, 0.6378], ["O", 0.7734, 0.0748, 0.854], ["O", 0.3531, 0.8578, 0.6852], ["O", 0.353, 0.6893, 0.639], ["O", 0.0509, 0.0349, 0.8552], ["O", 0.5408, 0.451, 0.8272], ["Ti", 0.6721, 0.6643, 0.6616], ["Ti", 0.3341, 0.0028, 0.9362], ["O", 0.6655, 0.8078, 0.802], ["Ti", 0.6737, 0.1747, 0.6641], ["O", 0.5219, 0.6993, 0.69], ["O", 0.8507, 0.6892, 0.9635], ["Ti", 0.1062, 0.1961, 0.8728], ["O", 0.6763, 0.0259, 0.6877], ["O", 0.3263, 0.6785, 0.964], ["O", 0.8053, 0.7911, 0.6848], ["O", 0.4097, 0.7441, 0.8059], ["Ti", 0.4882, 0.4796, 0.8681], ["O", 0.1735, 0.6789, 0.7607], ["Ti", 0.1503, 0.4424, 0.8237], ["O", 0.3236, 0.1557, 0.6376], ["O", 0.1364, 0.8666, 0.7984], ["O", 0.1948, 0.3565, 0.7905], ["La", 0.3106, 0.3271, 0.9337], ["O", 0.2807, 0.0164, 0.7415], ["Ti", 0.34, 0.3742, 0.761], ["O", 0.7104, 0.317, 0.8033], ["O", 0.9538, 0.3092, 0.7994], ["O", 0.6439, 0.805, 0.6386], ["O", 0.0378, 0.309, 0.8545], ["Ti", 0.7986, 0.2102, 0.825], ["O", 0.5004, 0.1479, 0.9186], ["O", 0.4847, 0.1555, 0.6803], ["O", 0.0178, 0.8113, 0.7433], ["O", 0.302, 0.3054, 0.8797], ["O", 0.7904, 0.3187, 0.8561], ["O", 0.705, 0.0383, 0.914], ["O", 0.0734, 0.5315, 0.7085], ["O", 0.9381, 0.656, 0.6983], ["O", 0.5473, 0.8244, 0.7472], ["Ti", 0.0093, 0.8443, 0.9356], ["Ti", 0.5035, 0.6312, 0.8162], ["O", 0.8915, 0.2129, 0.7449], ["O", 0.0174, 0.5208, 0.9634], ["O", 0.9999, 0.1874, 0.6866], ["Ti", 0.7052, 0.4417, 0.8367], ["O", 0.1744, 0.0005, 0.9192], ["La", 0.8548, 0.8448, 0.8333], ["O", 0.3142, 0.2841, 0.6834], ["O", 0.4892, 0.3341, 0.7457], ["O", 0.2204, 0.5561, 0.9142], ["O", 0.1677, 0.3216, 0.6377], ["O", 0.8406, 0.6194, 0.8325], ["Ti", 0.5639, 0.8948, 0.7841], ["Ti", 0.2398, 0.7672, 0.795], ["O", 0.5027, 0.0119, 0.9641], ["O", 0.7946, 0.3106, 0.9131], ["Ti", 0.4306, 0.1229, 0.7627], ["Ti", 0.781, 0.2857, 0.7667], ["O", 0.16, 0.3296, 0.9648], ["Ti", 0.022, 0.6309, 0.7352], ["O", 0.5061, 0.4863, 0.6384], ["O", 0.1563, 0.197, 0.7481], ["O", 0.8065, 0.6548, 0.6378], ["O", 0.6208, 0.4746, 0.6881], ["O", 0.6709, 0.6234, 0.7363], ["O", 0.8587, 0.8653, 0.917], ["La", 0.4851, 0.7463, 0.9233], ["O", 0.5068, 0.9936, 0.6387], ["Ti", 0.0253, 0.1971, 0.7724], ["O", 0.3425, 0.4883, 0.7313], ["Ti", 0.6609, 0.4587, 0.7275], ["O", 0.3363, 0.1557, 0.9646], ["O", 0.8966, 0.969, 0.7256], ["O", 0.8385, 0.4758, 0.7482], ["O", 0.3133, 0.1553, 0.7871], ["O", 0.5087, 0.5486, 0.9064], ["O", 0.6251, 0.1963, 0.7457], ["Ti", 0.8375, 0.2077, 0.8857], ["O", 0.1648, 0.8447, 0.9643], ["O", 0.0031, 0.5096, 0.6398], ["O", 0.6796, 0.8554, 0.9618], ["O", 0.6364, 0.439, 0.8766], ["O", 0.7101, 0.0838, 0.7923], ["Ti", 0.6599, 0.1676, 0.9389], ["O", 0.3293, 0.5074, 0.8395], ["Ti", 0.8456, 0.0066, 0.9374], ["Ti", 0.9547, 0.5083, 0.6783], ["O", 0.9819, 0.1676, 0.9053], ["O", 0.9917, 0.0274, 0.7897], ["O", 0.3185, 0.8367, 0.9201], ["O", 0.1387, 0.6022, 0.8192], ["O", 0.6386, 0.3089, 0.6377], ["Ti", 0.479, 0.8191, 0.6655], ["O", 0.798, 0.3334, 0.6875], ["O", 0.8175, 0.1509, 0.9639], ["O", 0.4196, 0.9572, 0.7836], ["O", 0.4735, 0.5434, 0.7792], ["O", 0.1893, 0.8538, 0.6385], ["Ti", 0.515, 0.6567, 0.7302], ["O", 0.6764, 0.3253, 0.9638], ["O", 0.9866, 0.9999, 0.9639], ["O", 0.141, 0.9806, 0.6866], ["O", 0.0155, 0.0239, 0.6384], ["La", 0.7321, 0.5103, 0.9259], ["Ti", 0.3002, 0.9794, 0.6677], ["Ti", 0.4727, 0.3167, 0.6649], ["O", 0.0002, 0.6869, 0.9178], ["Ti", 0.135, 0.1784, 0.6632], ["O", 0.5984, 0.6805, 0.8536], ["Ti", 0.9705, 0.8592, 0.7067], ["Ti", 0.8491, 0.0929, 0.7101], ["O", 0.5095, 0.495, 0.963], ["Ti", 0.1571, 0.6458, 0.9357], ["Ti", 0.1391, 0.9947, 0.7717]]}, "definitions": "The barrier for holes is the channel's valence edge less the insulator's, and that for electrons is the insulator's conduction edge less the channel's. By our own rule, the glass's valence edge passes over one filled level for every 20 anions, which in oxides usually puts it 0.2 to 0.7 eV under the highest, and with nitrogen can put it further. Its conduction edge passes over up to as many empty levels that are spread over fewer than ten atoms.", "run_times": ["r²SCAN and HSE06 on the channel's crystal (8 atoms): 8 s on 16 vCPUs (Intel Xeon).", "melt, quench and vibrations of the glass with PET-MAD, 6 runs (103 atoms): 2,881 to 3,139 s each on 4 vCPUs (AMD EPYC).", "r²SCAN relaxation of the glass in the DFT code, 6 runs (103 atoms): 162 to 531 s each on 16 vCPUs (AMD EPYC, Intel Xeon).", "levels of the glass in the DFT code, once with HSE06 and twice with dielectric-dependent PBE0, 6 runs (103 atoms): 287 to 853 s each on 16 vCPUs (AMD EPYC, Intel Xeon).", "melt and quench of the insulator on the channel with PET-MAD, 10 runs (283 atoms): 866 to 1,458 s each on 16 vCPUs (AMD EPYC, Intel Xeon).", "r²SCAN relaxation of the stack in the DFT code, 10 runs (379 atoms): 269 to 809 s each on 16 vCPUs (Intel Xeon)."]}